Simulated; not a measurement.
{"formula": "In2P2O7", "space_group": "P2_1/c", "property": "Bader charges", "method": {"name": "r²SCAN, with Bader's analysis of the density", "program": "our DFT code", "known_error": "In our tests on over 100 crystals, our DFT code's and VASP's mean charges of an element differed by 0.01 e in the median, and by about 0.3 e at most, in perchlorates, where our DFT code's match a calculation with all the electrons."}, "notes": ["Sites are numbered by element in the order of the structure's list, and are given only where an element's atoms differ by 0.05 e or more.", "A Bader charge is not an oxidation state: in a salt it's usually smaller, and in an alloy it also counts how the atoms share the space.", "Our own script averages the atoms' charges, and gives any maximum of the density on a bond between two like atoms of a non-metal or metalloid to those atoms.", "The remaining notes are on the crystal's structure and ground state.", "The gap in r²SCAN is typically 20 to 30% too narrow, by our tests."], "structure": {"cell": {"a": 7.539, "b": 10.484, "c": 8.503, "beta": 106.08}, "sites": [["In", "4e", 0.1678, 0.1802, 0.0634], ["In", "4e", 0.2385, 0.5996, 0.2594], ["P", "4e", 0.1324, 0.5973, 0.8265], ["P", "4e", 0.4378, 0.6372, 0.6902], ["O", "4e", 0.0113, 0.0055, 0.221], ["O", "4e", 0.0743, 0.729, 0.7517], ["O", "4e", 0.1357, 0.5911, 0.0028], ["O", "4e", 0.3144, 0.6069, 0.5213], ["O", "4e", 0.3387, 0.5704, 0.8158], ["O", "4e", 0.3711, 0.0788, 0.77], ["O", "4e", 0.4553, 0.7211, 0.2322]], "relaxed_in": "r²SCAN", "starting_structure": "a measured one from the Crystallography Open Database"}, "values": {"mean_charges_e": {"In": 1.53, "P": 3.88, "O": -1.55}, "charges_of_unlike_sites_e": {"In1": 0.91, "In2": 2.16, "O1": -1.53, "O2": -1.54, "O3": -1.54, "O4": -1.55, "O5": -1.61, "O6": -1.53, "O7": -1.53}, "mean_basin_volumes_Å3": {"In": 20.6, "P": 2.8, "O": 16.1}}, "ground_state": {"method": "r²SCAN", "program": "our DFT code", "energy_above_hull_meV_per_atom": 40, "magnetic_order": "none"}, "run_times": {"this_property": ["Our DFT code, r²SCAN single point with Bader charges (44 atoms, 60 k-points): 29 s on 16 vCPUs (AMD EPYC)."]}}